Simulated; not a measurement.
{"formula": "Pb2ZrTiO6", "space_group": "I4mm", "property": "surface energy and band edges", "of": {"face": "(0 0 1)", "terminations": ["half a plane of Pb, with 4 O at 1.54 Å beneath it as cut", "half a plane of Pb, with O at 0.40 Å beneath it as cut"]}, "method": {"name": "r²SCAN on a slab", "program": "dft"}, "notes": ["The cut leaves half of one plane on each side, and a face that ends in a whole plane can have very different values.", "The cut breaks 24.8 Pb–O (2.53 to 2.89 Å), 3.1 Ti–O (2.26 Å) and 3.1 Zr–O (2.43 Å) bonds per nm², for the two new faces together.", "The slab's two sides differ, so its energy and stress are their means, and any pair of numbers is in the order of the terminations.", "The slab is bare and stoichiometric. A learned potential (PET-OMat) chose its cut.", "The values leave out spin–orbit coupling.", "The remaining notes are on the crystal's structure and ground state.", "The gap in r²SCAN is typically 20 to 30% too narrow, by our tests."], "caution": "Some of these results are doubtful; see the notes after them.", "values": {"mean_surface_energy_J_per_m2": null, "ionisation_energy_eV": null, "electron_affinity_eV": null}, "structure": {"cell": {"a": 5.679, "c": 8.428}, "sites": [["Pb", "4b", 0, 0.5, 0], ["Zr", "2a", 0, 0, 0.2235], ["Ti", "2a", 0, 0, 0.7208], ["O", "2a", 0, 0, 0.4527], ["O", "2a", 0, 0, 0.9351], ["O", "8c", 0.2427, 0.2427, 0.6829]], "relaxed_in": "r²SCAN", "starting_structure": "an ordered model of a disordered alloy, made by putting other elements into a structure from the Materials Project or the Crystallography Open Database and relaxing it with the learned potential PET-OMat", "slab": {"atoms": 100, "thickness_A": 21.1, "surface_cell": {"a": 8.03, "b": 8.03, "gamma": 90.0}}}, "ground_state": {"method": "r²SCAN", "program": "dft", "energy_above_hull_meV_per_atom": 31, "magnetic_order": "none"}, "notes_on_the_results": {"notes": ["As cut, the slab has an electric field inside, from a polar cut or from charge that passes between its sides, and it wasn't relaxed. Another termination of this face needn't have one. Such a field tilts a slab's levels, and makes its energy depend on its thickness. So its figures are unreliable, and none is given as a value.", "The remaining notes are on the crystal's structure and ground state.", "Another structure of this formula, one from the Materials Project in space group P4mm, lies 10 meV per atom below the crystal."], "on_the_method": {"known_error": "None applies, since it gives no value."}}, "run_times": {"this_property": ["The learned potential PET-OMat, first guess at the structure, which DFT may not use (10 atoms): 10 s on 4 vCPUs (Intel Xeon).", "The learned potential PET-OMat, screening and relaxations of candidate slabs, 5 runs (at most 128 atoms): from 51 s (1 face) to 14 min (13 faces) on 16 vCPUs, summing to 22 min.", "r²SCAN single point, 16 runs: from 18 s (40 atoms, 12 k-points, cell with vacuum) to 12 min (160 atoms, 30 k-points, cell with vacuum) on 16 vCPUs (AMD EPYC), summing to 33 min.", "r²SCAN single point, 9 runs: from 10 s (10 atoms, 108 k-points) to 37 s (30 atoms, 16 k-points, cell with vacuum) on 4 vCPUs (AMD EPYC), summing to 2.9 min.", "r²SCAN relaxation in a fixed cell, 4 runs (cell with vacuum): from 20 s (30 atoms, 9 k-points, 8 steps) to 63 s (60 atoms, 6 k-points, 12 steps) on 16 vCPUs (AMD EPYC), summing to 2.3 min.", "r²SCAN single point with band energies, 2 runs (cell with vacuum): 43 s (50 atoms, 16 k-points, bands at 24 k-points) and 58 s (60 atoms, 12 k-points, bands at 22 k-points) on 16 vCPUs (AMD EPYC).", "r²SCAN single point with band energies (10 atoms, 75 k-points, bands at 1 k-point): 6 s on 4 vCPUs (AMD EPYC).", "HSE06 single point with band energies (10 atoms, 75 k-points, bands at 4 k-points): 24 s on 16 vCPUs (AMD EPYC).", "HSE06 single point, 2 runs (cell with vacuum): 3.6 min (30 atoms, 9 k-points) and 11 min (40 atoms, 6 k-points) on 16 vCPUs (AMD EPYC).", "Together these used 20 vCPU-hours.", "These runs were for 6 cuts of its faces together."]}}